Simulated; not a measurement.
{"formula": "CrAu4", "space_group": "I4/m", "property": "magnetic moments under pressure", "method": {"name": "r²SCAN, from cells of slightly less and more volume with the shape and atoms relaxed, at 0 K", "program": "dft", "known_error": "In our tests of r²SCAN on three strongly magnetic metals, the net moment's fall with pressure was within 12% of the measured one in two of them, but three times too small in YFe₂, and in 29 crystals whose d ln m/d ln V was 1 or more, another meta-GGA found no magnetic order in half, and typically differed by a factor of two in the rest."}, "notes": ["The values leave out spin–orbit coupling.", "The remaining notes are on the crystal's structure and ground state.", "r²SCAN can give a metal moments that are too large, or that the real one lacks, and can choose the wrong order."], "values": {"log_moment_slope_with_log_volume": 0.32, "hydrostatic_bulk_modulus_GPa": 143}, "structure": {"cell": {"a": 6.432, "c": 4.124}, "sites": [["Cr", "2a", 0, 0, 0], ["Au", "8h", 0.203, 0.397, 0]], "relaxed_in": "r²SCAN", "starting_structure": "a calculated one from the Materials Project"}, "ground_state": {"method": "r²SCAN", "program": "dft", "energy_above_hull_meV_per_atom": 0, "magnetic_order": "antiferromagnetic"}, "notes_on_the_results": {"notes": ["With 2% less and more volume (steps of 0.02 in ln V), and the shape and atoms relaxed, in the same magnetic order, the pressure changes by +3.03 and −2.70 GPa, which is a bulk modulus of 143 GPa. Each 1% of volume changes a by 0.31% and c by 0.38%.", "The integral of the spin density's size, which is 0.88 μB per atom, changes by −0.64% when squeezed and by +0.63% when stretched, so d ln m/d ln V is 0.32."]}, "run_times": {"this_property": ["r²SCAN relaxation in a fixed cell, 7 runs (10 atoms, 504 k-points, spin-polarised): from 12 s (1 step) to 88 s (3 steps) on 16 vCPUs, summing to 5.6 min."]}}